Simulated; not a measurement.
{"formula": "AgGaGeS4", "space_group": "I-4", "property": "dielectric response", "method": {"name": "r²SCAN perturbation theory, at 0 K", "program": "dft", "known_error": "In our tests against measurements, in r²SCAN, electronic permittivities over 5, in transition metals' compounds, were typically 16% too high (12 crystals), and static ones under 20 in those compounds were 13% off (10, mostly measured at room temperature)."}, "notes": ["The indices and the reflectance, at normal incidence, hold well below the gap and above the vibrations, and the polarisability is by Clausius and Mossotti's relation. A single permittivity is a mean over directions, and the single index and the reflectance follow from the mean electronic permittivity. The principal indices are listed lowest first, and the birefringence is their spread.", "Tensors have x along a and y in the plane of a and b, and a Born tensor is that of the atom at its site's listed position, with a row for each direction of the field.", "The listed frequencies are harmonic, at Γ and transverse, with each degenerate set given once. Stability away from Γ wasn't calculated.", "The static permittivity is for a cell that keeps its shape, so it leaves out any part from a piezoelectric strain.", "The remaining notes are on the crystal's structure and ground state.", "r²SCAN puts Cu's and Ag's filled d levels too high, so such a compound's gap is typically 0.6 to 1.1 eV too narrow, and can close."], "caution": "Some of these results are doubtful; see the notes after them.", "values": {"static_permittivity": 8.55, "electronic_permittivity": 5.75, "ionic_permittivity": 2.8, "refractive_index": 2.4, "principal_refractive_indices": [2.397, 2.398, 2.398], "birefringence": 0.001, "reflectance_below_the_gap": 0.169, "electronic_polarisability_Å3_per_formula_unit": 23.3, "static_permittivity_tensor": [[8.42, 0, 0], [0, 8.42, 0], [0, 0, 8.81]], "electronic_permittivity_tensor": [[5.75, 0, 0], [0, 5.75, 0], [0, 0, 5.74]], "born_charges_e": [{"site": "Ag", "mean": 0.99, "tensor": [[1.08, 0, 0], [0, 1.08, 0], [0, 0, 0.82]]}, {"site": "Ga", "mean": 2.79, "tensor": [[2.81, -0.78, 0], [0.78, 2.81, 0], [0, 0, 2.75]]}, {"site": "Ge", "mean": 2.99, "tensor": [[2.85, 0.45, 0], [-0.45, 2.85, 0], [0, 0, 3.26]]}, {"site": "S", "mean": -1.69, "tensor": [[-1.37, 0, -0.05], [-0.17, -2.0, 0.79], [-0.22, 0.81, -1.71]]}], "infrared_active_frequencies_cm-1": [59, 70, 135, 178, 200, 201, 333, 346, 364, 391], "permittivity_that_each_adds": [0.41, 0.01, 0.19, 0.38, 0.15, 0.24, 0.81, 0.01, 0.38, 0.23], "other_optical_frequencies_cm-1": [199, 291, 370], "highest_polar_longitudinal_frequency_cm-1": 411}, "structure": {"cell": {"a": 5.737, "c": 9.675}, "sites": [["Ag", "2a", 0, 0, 0], ["Ga", "2b", 0, 0, 0.5], ["Ge", "2c", 0, 0.5, 0.25], ["S", "8g", 0.2187, 0.2435, 0.3646]], "relaxed_in": "r²SCAN", "starting_structure": "a calculated one from the Alexandria database"}, "ground_state": {"method": "r²SCAN", "program": "dft", "energy_above_hull_meV_per_atom": 0, "magnetic_order": "none"}, "notes_on_the_results": {"notes": ["The k-mesh may be coarse for the vibrations. It wasn't refined further, since a small error in their forces would change the static permittivity by under 4%.", "Of the 2.80 that the ions add to the mean permittivity, 0.81 comes from the vibration at 333 cm⁻¹ (kinetic energy 64% S and 26% Ga), 0.41 from that at 59 cm⁻¹ (54% Ag, 29% S and 12% Ge) and 0.38 from that at 178 cm⁻¹ (59% S and 40% Ge). The polar vibrations' mean frequency, weighted by what each adds and taken over inverse squares, is 131 cm⁻¹.", "The lowest optical vibration's kinetic energy is 54% Ag, 29% S and 12% Ge, and the highest one's 72% S and 27% Ge.", "The remaining notes are on the crystal's structure and ground state.", "Learned potentials relaxed some other structures of this formula and put them higher, and DFT didn't calculate them, so one may still be lower."]}, "run_times": {"this_property": ["r²SCAN DFPT Γ-point phonons, permittivity and Born charges with their ground state (7 atoms, 5×5×5 k-mesh, further k-points of its own for the field's response): 24 s on 16 vCPUs (AMD EPYC)."]}}